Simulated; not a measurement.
{"formula": "Ag2PdIrF8", "space_group": "P-1", "property": "surface energy and band edges", "of": {"face": "(1 0 0)", "termination": "Ag, with F at 1.00 Å beneath it as cut"}, "method": {"name": "r²SCAN on a slab", "program": "dft"}, "notes": ["The cut isn't flat, but goes round some atoms.", "The slab is bare and stoichiometric. A learned potential (PET-OMat) chose its cut and starting positions, from which r²SCAN relaxed it, with its middle held.", "The values leave out spin–orbit coupling.", "The remaining notes are on the crystal's structure and ground state.", "The magnetic orders were compared without spin–orbit coupling, which is strong on Ir, and can change which is lowest.", "r²SCAN can choose the wrong magnetic order, or give one to a crystal that really has none."], "caution": "Some of these results are doubtful; see the notes after them.", "structure": {"cell": {"a": 4.808, "b": 5.207, "c": 7.083, "alpha": 86.31, "beta": 89.76, "gamma": 86.41}, "sites": [["Ag", "2i", 0.4461, 0.5127, 0.7468], ["Pd", "1a", 0, 0, 0], ["Ir", "1b", 0, 0, 0.5], ["F", "2i", 0.1346, 0.1339, 0.7393], ["F", "2i", 0.1124, 0.291, 0.3424], ["F", "2i", 0.3071, 0.7342, 1.0094], ["F", "2i", 0.3451, 0.7976, 0.4657]], "relaxed_in": "r²SCAN", "starting_structure": "a calculated one from the Alexandria database", "slab": {"atoms": 120, "thickness_A": 24.0, "surface_cell": {"a": 8.52, "b": 9.06, "gamma": 107.4}}}, "values": {"surface_energy_J_per_m2": null, "ionisation_energy_eV": null, "electron_affinity_eV": null}, "ground_state": {"method": "r²SCAN", "program": "dft", "energy_above_hull_meV_per_atom": 25, "magnetic_order": "antiferromagnetic", "kind_of_order_is_decided_in_this_method": false}, "notes_on_the_results": {"notes": ["More than 3.5 Å below the face, neighbouring atoms move 0.5 Å against each other as the slab relaxes, so it may no longer be a piece of this crystal. So its figures are unreliable, and none is given as a value.", "The cut breaks 16.3 Ag–F (2.32 to 2.55 Å) bonds per nm², besides 5.4 Ag–F (2.87 Å) contacts, for the two new faces together.", "The remaining notes are on the crystal's structure and ground state.", "The magnetic order is undecided, since the lowest states are too close to rank with confidence.", "The gap depends on the order: in r²SCAN and on the same k-points, another state, with a net moment of 1.0 μB per formula unit, has a gap that is 0.13 eV narrower.", "Without a U, the gap in r²SCAN of a compound with moments on an open d shell can be several times too narrow."], "on_the_method": {"known_error": "None applies, since it gives no value."}}, "run_times": {"this_property": ["The learned potential PET-OMat, first guess at the structure, which DFT may not use (24 atoms): 10 s on 4 vCPUs (Intel Xeon).", "The learned potential PET-OMat, screening and relaxations of candidate slabs, 4 runs: from 2.0 min (at most 96 atoms, 1 face) to 12 min (at most 96 atoms, 12 faces) on 16 vCPUs, summing to 23 min.", "r²SCAN relaxation in a fixed cell, 7 runs (spin-polarised, cell with vacuum): from 3.4 min (72 atoms, 9 k-points, 10 steps) to 14 min (120 atoms, 9 k-points, 15 steps) on 16 vCPUs (Intel Xeon), summing to 50 min.", "r²SCAN single point, 12 runs (spin-polarised): from 21 s (24 atoms, 112 k-points) to 8.6 min (120 atoms, 16 k-points, cell with vacuum) on 16 vCPUs, summing to 31 min.", "r²SCAN single point with band energies, 5 runs (spin-polarised): from 15 s (24 atoms, 3×3×3 k-mesh, bands at 1 k-point) to 8.1 min (96 atoms, 16 k-points, bands at 20 k-points, cell with vacuum) on 16 vCPUs, summing to 16 min.", "HSE06 single point with band energies (24 atoms, 3×3×3 k-mesh, bands at 6 k-points, spin-polarised): 76 s on 16 vCPUs (AMD EPYC).", "HSE06 single point, 2 runs (72 atoms, spin-polarised, cell with vacuum): 5.3 min (4 k-points) and 10 min (6 k-points) on 16 vCPUs (AMD EPYC).", "Together these used 37 vCPU-hours.", "These runs were for 4 cuts of its faces together."]}}